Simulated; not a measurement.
{"formula": "Mn3Cr2Ge3O12", "space_group": "Ia-3d", "property": "relaxed structure and formation energy", "method": {"name": "r²SCAN+U (U = 1.7 eV on Mn and 1 eV on Cr)", "program": "dft", "known_error": "On oxides and halides with a U in our tests, it missed measured formation enthalpies by 0.03 eV per atom and volumes by 1% on average. Its competing phases and elements may have used any of our builds. Put on one zero, their energies agreed within 0.13 meV per atom in nine of ten, but about one magnetic run in fifty ended in another state."}, "notes": ["A learned potential took the relaxation's first steps, and DFT finished it. No distortion of lower symmetry was looked for, except any that an order of spins or orbitals brings, so the crystal may be unstable against one.", "The hull is built from a list of measured and predicted phases of these elements, in the same method. Most of those were relaxed by a learned potential and then loosely by DFT, which in a few left the potential's cell as it was.", "The energies of the metals with a U, and of O₂, F₂ and Cl₂, each have a shift that is fitted to measured formation enthalpies.", "The formation energy is relative to Mn's fitted energy, Cr's fitted energy, diamond Ge and O₂'s fitted energy.", "Our list of phases has no other structure of this formula, so none was compared.", "In our tests on oxides, the gap in r²SCAN with a U missed measured ones by 0.5 eV on average, and was about as often too wide as too narrow.", "r²SCAN+U can choose the wrong magnetic order, or give one to a crystal that really has none."], "values": {"formation_energy_eV_per_atom": -2.093, "energy_above_hull_meV_per_atom": 10, "band_gap_eV": 2.45, "gap_is_direct": true, "least_direct_gap_eV": 2.45, "density_g_per_cm3": 5.16, "volume_Å3_per_atom": 10.93, "magnetic_order": "ferromagnetic", "kind_of_order_is_decided_in_this_method": true, "net_moment_μB_per_formula_unit": 21.0, "dimensions_of_bonding": 3, "is_polar": false, "nearest_neighbours_Å": {"Ge–O": 1.76, "Cr–O": 1.98, "Mn–O": 2.3}, "neighbours": {"Mn": "8 O (4 at 2.30 and 4 at 2.42 Å)", "Cr": "6 O at 1.98 Å [CrO₆ octahedron, angles 86 to 94°]", "Ge": "4 O at 1.76 Å [GeO₄ tetrahedron, angles 99 to 115°]", "O": "1 Ge at 1.76 Å, 1 Cr at 1.98 Å (Ge–O–Cr 128°) and 2 Mn at 2.30 and 2.42 Å"}, "shortest_distances_of_other_pairs_Å": {"Mn–Ge": 3.01, "Mn–Cr": 3.37, "Cr–Ge": 3.37, "Mn–Mn": 3.69, "Ge–Ge": 3.69}, "lowest_mixture_of_other_formulas": [{"formula": "MnGeO3", "space_group": "R-3", "share_of_atoms": 0.5, "formation_energy_eV_per_atom": -1.996, "structure_is_from": "the Materials Project"}, {"formula": "MnCr2O4", "space_group": "Fd-3m", "share_of_atoms": 0.35, "formation_energy_eV_per_atom": -2.337, "structure_is_from": "the Materials Project"}, {"formula": "GeO2", "space_group": "P4_2/mnm", "share_of_atoms": 0.15, "formation_energy_eV_per_atom": -1.917, "structure_is_from": "the Materials Project"}], "energy_above_that_mixture_meV_per_atom": 10}, "measured": ["Measured at an unlisted temperature: a = 12.000 Å (Lipp et al., Acta Crystallographica E, 2012; COD 2234838). The relaxed volume is 1.2% larger. In the measured cell, the relaxed fractional coordinates put every atom within 0.02 Å of its measured place.", "Measured: density 5.197 g/cm³ (garnet, X-ray density).", "Measured: saturation moment per atom 0.51 μB (garnet, extrapolated to 0 K; not saturated at 60 kOe).", "Measured: volume 10.80 Å³/atom (293 K, diffraction)."], "structure": {"cell": {"a": 12.048}, "sites": [["Mn", "24c", 0.125, 0, 0.25], ["Cr", "16a", 0, 0, 0], ["Ge", "24d", 0.375, 0, 0.25], ["O", "96h", 0.03, 0.0532, 0.6527]], "relaxed_in": "r²SCAN+U (U = 1.7 eV on Mn and 1 eV on Cr)", "before_relaxation": {"source": "a measured one from the Crystallography Open Database", "space_group": "Ia-3d", "cell": {"a": 12}, "sites": [["Mn", "24c", 0.125, 0, 0.25], ["Cr", "16a", 0, 0, 0], ["Ge", "24d", 0.375, 0, 0.25], ["O", "96h", 0.0306, 0.0524, 0.6527]]}}, "notes_on_the_results": {"notes": ["Through its 8 O, Mn shares edges with 4 Mn, 4 Cr and 2 Ge, and corners with 4 Ge. Through its 6 O, Cr shares edges with 6 Mn, and corners with 6 Ge. Through its 4 O, Ge shares edges with 2 Mn, and corners with 4 Mn and 4 Cr.", "The relaxed crystal is itself among the listed phases, and the Materials Project or the COD lists a sample in its space group.", "Occupations of the d shells' natural orbitals, out of 1 for each spin, with U = 1 eV on Cr and 1.7 eV on Mn: Mn, majority 1.00 × 4, 0.99 and minority 0.07, 0.06, 0.05, 0.03, 0.01; Cr, majority 0.98 × 3, 0.29 × 2 and minority 0.23 × 2, 0.09 × 2, 0.07.", "The band gap is direct, at Γ. Both edges of the gap belong to the majority spin."]}, "run_times": {"relaxation_and_ground_state": ["The learned potential PET-OMat, first guess at the structure, which DFT may not use (80 atoms): 19 s on 4 vCPUs (AMD EPYC).", "r²SCAN+U single point, 81 runs (spin-polarised): from 17 s (80 atoms, 3×3×3 k-mesh, light settings) to 2.4 min (80 atoms, 4×4×4 k-mesh) on 16 vCPUs, summing to 80 min.", "r²SCAN+U relaxation (80 atoms, 3×3×3 k-mesh, spin-polarised, 6 steps): 41 s on 16 vCPUs (AMD EPYC).", "r²SCAN+U single point with band energies, 2 runs (80 atoms, 4×4×4 k-mesh, spin-polarised): 43 s (bands at 2 k-points) and 49 s (bands at 8 k-points) on 16 vCPUs (AMD EPYC).", "Together these used 22 vCPU-hours."]}}